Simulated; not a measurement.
{"formula": "Sc4SnGeN2", "space_group": "P-6m2", "property": "relaxed structure and formation energy", "method": {"name": "r²SCAN", "program": "dft", "known_error": "On compounds other than oxides and halides in our tests, it missed measured formation enthalpies by 0.06 eV per atom and volumes by 1.6% on average. Its competing phases and elements may have used any of our builds. Put on one zero, their energies agreed within 0.13 meV per atom in nine of ten, but about one magnetic run in fifty ended in another state."}, "notes": ["A learned potential took the relaxation's first steps, and DFT finished it. No distortion of lower symmetry was looked for, except any that an order of spins or orbitals brings, so the crystal may be unstable against one.", "The values with spin–orbit coupling rest on a further run, with no atom moved. All the others leave it out.", "The hull is built from a list of measured and predicted phases of these elements, in the same method. Most of those were relaxed by a learned potential and then loosely by DFT, which in a few left the potential's cell as it was.", "In our tests the cohesive energies of 22 transition metals missed by 0.4 eV per atom on average, and a compound carries its elements' errors in proportion.", "The states at the Fermi level are averaged over about 0.1 eV.", "A label such as Sc1 counts that element's sites, in the structure's order.", "Our list of phases has no other structure of this formula, so none was compared."], "values": {"formation_energy_eV_per_atom": -1.419, "energy_above_hull_meV_per_atom": 69, "cohesive_energy_eV_per_atom": 5.52, "band_gap_eV": 0.0, "states_at_fermi_level_per_eV_per_atom": 0.29, "unenhanced_sommerfeld_coefficient_mJ_per_K2_per_mol_of_atoms": 0.69, "density_g_per_cm3": 5.13, "volume_Å3_per_atom": 16.14, "magnetic_order": "none", "formation_energy_with_spin_orbit_eV_per_atom": -1.419, "band_gap_with_spin_orbit_eV": 0.0, "states_at_fermi_level_with_spin_orbit_per_eV_per_atom": 0.29, "dimensions_of_bonding": 3, "is_polar": false, "nearest_neighbours_Å": {"Sc–N": 2.23, "Sc–Ge": 2.87, "Sc–Sn": 3.07}, "neighbours": {"Sc1": "3 N at 2.24 Å, 3 Ge at 2.87 Å and 9 Sc (3 at 3.05 and 6 at 3.27 Å)", "Sc2": "3 N at 2.23 Å, 9 Sc (3 at 3.05 and 6 at 3.27 Å) and 3 Sn at 3.07 Å", "Sn": "6 Sc at 3.07 Å and 6 Sn at 3.27 Å [anticuboctahedron]", "Ge": "6 Sc at 2.87 Å", "N": "6 Sc (3 at 2.23 and 3 at 2.24 Å) [NSc₆ octahedron, angles 86 to 94°]"}, "shortest_distances_of_other_pairs_Å": {"Ge–Ge": 3.27}, "lowest_mixture_of_other_formulas": [{"formula": "ScN", "space_group": "Fm-3m", "share_of_atoms": 0.5, "formation_energy_eV_per_atom": -2.18, "structure_is_from": "the Materials Project"}, {"formula": "ScGe", "space_group": "Cmcm", "share_of_atoms": 0.25, "formation_energy_eV_per_atom": -0.895, "structure_is_from": "the Materials Project"}, {"formula": "ScSn", "space_group": "I4_1/amd", "share_of_atoms": 0.25, "formation_energy_eV_per_atom": -0.695, "structure_is_by_analogy": true}], "energy_above_that_mixture_meV_per_atom": 69}, "structure": {"cell": {"a": 3.268, "c": 13.961}, "sites": [["Sc", "2g", 0, 0, 0.3455], ["Sc", "2h", "1/3", "2/3", 0.1738], ["Sn", "1a", 0, 0, 0], ["Ge", "1d", "1/3", "2/3", 0.5], ["N", "2i", "2/3", "1/3", 0.2583]], "relaxed_in": "r²SCAN", "before_relaxation": {"source": "a calculated one from the Open Quantum Materials Database", "space_group": "P-6m2", "cell": {"a": 3.263, "c": 14.013}, "sites": [["Sc", "2g", 0, 0, 0.3447], ["Sc", "2h", "1/3", "2/3", 0.1731], ["Sn", "1a", 0, 0, 0], ["Ge", "1d", "1/3", "2/3", 0.5], ["N", "2i", "2/3", "1/3", 0.2575]]}}, "notes_on_the_results": {"notes": ["Through its 3 N, each Sc shares edges with 3 Sc, and corners with 9 Sc (Sc–N–Sc 93 to 179°). That count leaves out Sn and Ge.", "The formation energy is relative to hcp Sc (ferromagnetic in r²SCAN, unlike the real metal; the moments lower that metal by about 40 meV per Sc atom), grey Sn, diamond Ge and N₂ molecules.", "No lower state came from starting with parallel spins."]}, "run_times": {"relaxation_and_ground_state": ["The learned potential PET-MAD, first guess at the structure, which DFT may not use (8 atoms): 9 s on 4 vCPUs (AMD EPYC).", "r²SCAN single point, 5 runs (8 atoms): from 6 s (363 k-points, light settings) to 13 s (363 k-points, spin-polarised, light settings) on 4 vCPUs (AMD EPYC), summing to 48 s.", "r²SCAN relaxation (8 atoms, 432 k-points, 6 steps): 11 s on 4 vCPUs (AMD EPYC).", "r²SCAN relaxation (8 atoms, 900 k-points, 5 steps): 14 s on 16 vCPUs (AMD EPYC).", "r²SCAN single point with band energies (8 atoms, 432 k-points, bands at 150 k-points): 22 s on 4 vCPUs (AMD EPYC).", "r²SCAN single point with density of states (8 atoms, 243 k-points, 1,944-point k-mesh for the density of states): 18 s on 4 vCPUs (AMD EPYC).", "r²SCAN+SOC single point with density of states (8 atoms, 243 k-points, 1,944-point k-mesh for the density of states): 14 s on 16 vCPUs (AMD EPYC).", "Together these used 15 vCPU-minutes."]}}